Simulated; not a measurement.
{"formula": "MgTeO4", "space_group": "P2/c", "property": "band gap", "method": {"name": "HSE06, without phonons or spin–orbit coupling, but for the values that name the coupling", "program": "dft", "known_error": "In our tests on 150 semiconductors to which it gave 1 to 4 eV, HSE06 missed the measured gap by 0.3 eV on average, and was up to about 1 eV too narrow in ionic ones."}, "notes": ["The change that spin–orbit coupling makes to the gap is from HSE06 made self-consistent with it.", "Coordinates of k are in the reciprocal axes of the conventional cell."], "values": {"band_gap_eV": 3.62, "gap_type": "indirect", "valence_top_at": "zone-boundary point k = (0, 0.5, 0)", "conduction_bottom_at": "Γ", "least_direct_gap_eV": 3.73, "least_direct_gap_at": "Γ", "band_gap_with_spin_orbit_eV": 3.62, "least_direct_gap_with_spin_orbit_eV": 3.73}, "structure": {"cell": {"a": 4.689, "b": 5.599, "c": 5.038, "beta": 93.11}, "sites": [["Mg", "2e", 0, 0.1526, 0.25], ["Te", "2f", 0.5, 0.6662, 0.25], ["O", "4g", 0.24, 0.1229, 0.5949], ["O", "4g", 0.2818, 0.395, 0.0665]], "relaxed_in": "r²SCAN", "starting_structure": "a calculated one from the Materials Project"}, "ground_state": {"method": "r²SCAN", "program": "dft", "energy_above_hull_meV_per_atom": 0, "band_gap_eV": 2.5, "band_gap_with_spin_orbit_eV": 2.51, "magnetic_order": "none"}, "run_times": {"this_property": ["HSE06 single point with band energies, 2 runs (12 atoms, bands at 1 k-point): 17 s (36 k-points) and 48 s (72 k-points) on 16 vCPUs.", "HSE06+SOC single point with band energies (12 atoms, 36 k-points, bands at 1 k-point): 2.2 min on 16 vCPUs (AMD EPYC).", "Together these used 52 vCPU-minutes."]}}